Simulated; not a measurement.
{"material": "bilayer CoCl₂", "family": "bilayers of layered halides, oxides and other crystals", "design": {"layer": "CoCl2"}, "joint": "bilayer CoCl₂", "method": "Two layers in vacuum, at 0 K, with their atoms and lattice relaxed in r²SCAN+rVV10 (PAW, 500 eV, and 700 eV for the lattice). They are also pressed up to 1.2 Å closer and relaxed again, and the lower minimum is kept. Stiffnesses are those between the layers' centres of mass, with each plane of atoms free to move as a whole, and that for shear is the mean of two directions. The parted layers keep the joint's lattice. Where a crystal has two unlike gaps that alternate, only one is calculated. Band gaps are found on a k-mesh, where any spin–orbit shift is r²SCAN's, and any shift to HSE06 is interpolated from a mesh that may be coarser. Energies and forces have no spin–orbit coupling or dipole correction. No other stacking, magnetic order or charge-density wave is sought.", "check_against_measurements": {"summary": "The gap was compared with those of 43 bulk crystals (Crystallography Open Database), 36 of them with halogens outermost. On the 40 that gave a value it was 0.02 Å too wide on average, and 0.11 Å off in a change between two of them, against 1.0 Å for predicting none. Only three had gaps under 2 Å, which came out about 0.16 Å too narrow, and without them the error is 0.09 Å against 0.46. All but one had at most 8 atoms in a layer's cell, as only half of the list does. The comparison leaves out hydroxides, which are unchecked, and five layers with pnictogens outermost that had been compared earlier, one of which was 1.1 Å wider than its bulk crystal. The stiffnesses were compared with 13 crystals' each, nearly all from a bulk crystal's elastic constants or vibrations, which needn't be a bilayer's. A change in the shear stiffness was off by a factor of 2.3, against 2.7 for predicting none, and one in the normal stiffness by a factor of 2.6, which is no better than predicting none. Without that same pnictogen the factors are 1.5 and 1.9. The work of separation is unchecked.", "properties": {"gap between the layers": {"bar": "met", "least_change_taken_as_resolved": "0.35 Å"}}, "failed": {"normal stiffness": "an error in a change of 0.96 in the logarithm, against a bar of 0.25 and 0.88 for predicting no change"}}, "start": "The layers began as they lie in a measured crystal, of space group 166 (the Crystallography Open Database's entry 1011293; Zeitschrift für Kristallographie 88, 136, 1934). Their gap began at 2.91 Å. Once relaxed, they were pressed 1.2 Å closer and relaxed again, which led to the same energy, within 0.002 J/m².", "spins": "The spins began parallel. In one layer as it began, they lower the cell's energy by 1.77 eV. The cell's moment is 6.00 μB.", "k_mesh": [18, 18], "values": {"normal_stiffness_GPa_per_nm": 49.7, "breathing_mode_per_cm": 37.4, "breathing_mode_share_of_rigid_motion": 1.0, "shear_stiffness_GPa_per_nm": 10.8, "shear_modes_per_cm": [17.4, 17.5], "gap_between_outermost_nuclei_angstrom": 3.093, "nearest_atoms": "Cl–Cl", "nearest_distance_angstrom": 3.7, "work_of_separation_J_per_m2": 0.209, "rigid_pull_angstrom_and_J_per_m2": [[-0.352, 0.0498], [-0.172, 0.0095], [0.008, 0.0], [0.188, 0.0074], [0.368, 0.0232], [0.548, 0.0423], [0.728, 0.0617], [0.908, 0.08], [1.088, 0.0963]], "one_layer_as_it_lies_in_the_joint": {"method": "HSE06 without spin–orbit coupling", "band_gap_eV": 4.17}, "bilayer": {"method": "HSE06 without spin–orbit coupling", "band_gap_eV": 4.15}}, "structure_before_relaxing": {"lattice_angstrom": [[3.543, 0.0, 0.0], [-1.7715, 3.0683, 0.0], [0.0, 0.0, 25.92]], "symbols": ["Co", "Cl", "Cl", "Co", "Cl", "Cl"], "positions_angstrom": [[0.0, 0.0, 10.055], [1.772, 1.023, 11.507], [0.0, 2.046, 8.602], [1.772, 1.023, 15.865], [0.0, 2.046, 17.318], [0.0, 0.0, 14.413]], "layer": [0, 0, 0, 1, 1, 1]}, "structure": {"lattice_angstrom": [[3.5247, 0.0, 0.0], [-1.7623, 3.0525, 0.0], [0.0, 0.0, 22.68]], "symbols": ["Co", "Cl", "Cl", "Co", "Cl", "Cl"], "positions_angstrom": [[0.0, 0.0, 8.464], [1.762, 1.017, 9.79], [0.0, 2.035, 7.138], [1.762, 1.017, 14.208], [0.0, 2.035, 15.534], [0.0, 0.0, 12.882]], "layer": [0, 0, 0, 1, 1, 1]}, "run_times": ["r²SCAN+rVV10 single points (3 atoms): 16 s on 4 vCPUs (Intel Xeon).", "r²SCAN+rVV10 single points (3 atoms): 5 s on 16 vCPUs (AMD EPYC).", "r²SCAN+rVV10 relaxation of the lattice in the DFT code, 2 runs (6 atoms): 36 to 86 s each on 16 vCPUs (AMD EPYC).", "r²SCAN+rVV10 relaxation, 3 runs (3 to 6 atoms): 11 to 18 s each on 16 vCPUs (AMD EPYC, Intel Xeon).", "r²SCAN+rVV10 single points, 13 runs (6 atoms): 16 to 207 s each on 16 vCPUs (AMD EPYC, Intel Xeon).", "r²SCAN+rVV10 band edges, 4 runs (3 to 6 atoms): 4 to 10 s each on 16 vCPUs (AMD EPYC).", "HSE06 band edges, 2 runs (3 to 6 atoms): 80 to 81 s each on 16 vCPUs (AMD EPYC)."]}